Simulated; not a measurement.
{"formula": "ScWC2", "space_group": "R-3m", "property": "electric field gradients and quadrupole couplings", "method": {"name": "r²SCAN", "program": "dft", "known_error": "In our tests on 74 crystals, 83 quadrupole couplings of various elements lay typically 10% from the measured ones, and within 25% four times in five, though small ones can be far off."}, "notes": ["The gradients are for atoms at rest. Vzz is the tensor's principal value of largest size. A coupling is the size of eQVzz/h, for the isotope's tabulated quadrupole moment Q (Stone, IAEA, INDC(NDS)-0833, 2021).", "Spin–orbit coupling is left out, which can move the gradients at and beside W. In our tests it moved some heavy elements' by next to nothing, and Bi's in Bi₂Se₃ by over half.", "We haven't compared a gradient at W with measurement, so the known error doesn't cover it."], "caution": "Some of these results are doubtful; see the notes after them.", "structure": {"cell": {"a": 3.122, "c": 15.78}, "sites": [["Sc", "3a", 0, 0, 0], ["W", "3b", 0, 0, 0.5], ["C", "6c", 0, 0, 0.2438]], "relaxed_in": "r²SCAN", "starting_structure": "a calculated one from the Open Quantum Materials Database"}, "values": {"sites": {"Sc": {"Vzz_1e21_V_per_m2": 0.89, "asymmetry": 0.0, "Vzz_axis": "along c", "isotope": "45Sc", "quadrupole_coupling_size_MHz": 4.75, "highest_NQR_line_MHz": 1.02}, "W": {"Vzz_1e21_V_per_m2": -18.6, "asymmetry": 0.0}, "C": {"Vzz_1e21_V_per_m2": -0.55, "asymmetry": 0.0}}}, "ground_state": {"method": "r²SCAN", "program": "dft", "energy_above_hull_meV_per_atom": 0, "magnetic_order": "none"}, "notes_on_the_results": {"notes": ["At W and C, a coarser mesh of k-points may change the gradient by up to a quarter, or by 0.04 × 10²¹ V/m² where it is small."]}, "run_times": {"this_property": ["r²SCAN single point with electric field gradients (4 atoms, 23,328 k-points): 11 s on 16 vCPUs (AMD EPYC).", "r²SCAN single point with electric field gradients (4 atoms, 8,788 k-points): 16 s on 4 vCPUs (AMD EPYC).", "Together these used 4.0 vCPU-minutes."]}}